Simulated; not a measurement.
{"formula": "SrNiReO6", "space_group": "C2", "property": "band gap", "method": {"name": "HSE06, without phonons or spin–orbit coupling, but for the values that name the coupling", "program": "dft", "known_error": "In our tests on 44 magnetic insulators of 3d metals, HSE06 missed the measured gap, mostly an edge of absorption, by 0.7 eV on average, and was usually too wide."}, "notes": ["The least direct gap is taken within one spin.", "HSE06's band edges were sought on its k-mesh, at points where the ground state's bands lie at or near their edges, and where its own levels pointed to a narrower gap. So a place that symmetry doesn't fix is usually taken from those bands, and is only rough.", "Excitations within a partly filled d shell can absorb light far below this gap.", "That is with the moments along c, and is only an estimate, since a magnet's band edges may be other states in the two methods.", "Coordinates of k are in the reciprocal axes of the conventional cell.", "The remaining notes are on the crystal's structure and ground state.", "r²SCAN+U can choose the wrong magnetic order, or give one to a crystal that really has none."], "caution": "The crystal's structure or ground state is in some doubt; see the notes after the results.", "values": {"band_gap_eV": 2.62, "gap_type": "indirect", "valence_top_at": "near k = (0.12, 0.02, 0.09)", "conduction_bottom_at": "zone-boundary point k = (0, 1, 0.5)", "least_direct_gap_eV": 2.79, "least_direct_gap_at": "near k = (0.15, 1, 0.47)", "band_gap_with_spin_orbit_eV": 2.61, "sizes_of_the_largest_moments_within_atomic_spheres_μB": {"Ni": 0.89}}, "structure": {"cell": {"a": 5.205, "b": 8.668, "c": 5.317, "beta": 92.24}, "sites": [["Sr", "2a", 0, 0, 0], ["Ni", "2b", 0, 0.6777, 0.5], ["Re", "2b", 0, 0.3395, 0.5], ["O", "4c", 0.1162, 0.5144, 0.696], ["O", "4c", 0.1731, 0.2141, 0.7203], ["O", "4c", 0.1975, 0.8264, 0.6847]], "relaxed_in": "r²SCAN+U (U = 2.4 eV on Ni)", "starting_structure": "a calculated one from the Alexandria database"}, "ground_state": {"method": "r²SCAN+U", "program": "dft", "energy_above_hull_meV_per_atom": 87, "band_gap_eV": 1.27, "band_gap_with_spin_orbit_eV": 1.26, "magnetic_order": "ferromagnetic", "kind_of_order_is_decided_in_this_method": false}, "notes_on_the_results": {"notes": ["Both edges belong to the majority spin.", "The gap with spin–orbit coupling is HSE06's, less the 0.01 eV that the coupling takes from the gap in r²SCAN+U on this structure.", "The remaining notes are on the crystal's structure and ground state.", "The magnetic order is undecided, since the lowest states are too close to rank with confidence.", "The gap depends on the order: in r²SCAN+U and on the same k-points, another state, with opposed spins and no net moment, has a gap that is 0.11 eV wider."]}, "run_times": {"this_property": ["HSE06 single point with band energies (9 atoms, 63 k-points, bands at 9 k-points, spin-polarised): 34 s on 16 vCPUs (Intel Xeon)."]}}